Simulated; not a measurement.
{"formula": "Na2AcPuTe4", "space_group": "P2/m", "property": "orbital make-up of the electronic states", "method": {"name": "r²SCAN+rVV10, with Löwdin's projections of the states", "program": "our DFT code", "known_error": "In our tests on 61 crystals, our DFT code and VASP agreed within 0.05 eV on a centre and 1 point on a share nine times in ten, but another choice of orbitals often changes a share by 10 to 60% of itself, and typically moves a centre by 0.1 eV, or by 0.3 for an early metal's d and 0.7 for a metal's p."}, "notes": ["Our DFT code projects the states on free atoms' orbitals, made orthogonal by Löwdin's method, and our own script averages over energy, so counts and shares are approximate.", "A shell's centre is the mean energy of the middle 80% of its filled states, over all its element's atoms, and its marks are the means around their 10% and 90% points. Its count includes its share of the bonds, so a formally empty shell has one too.", "Energies are from the valence-band top, and states are counted down to −12 eV, or −17 for Ac 6d, Pu 6d, Te 5s and Te 5p. A shell may have gaps between its marks, so its centre is a mean and needn't be a level. Weight in a distant band can pull a mark far out, and the centre too.", "In reality the 5f states of Pu are much changed by spin–orbit coupling and by correlation, which are left out, so their figures are only a rough guide.", "The shares of the highest filled and the lowest empty state are means over any states that are degenerate with them. Those within 0.3 eV can differ, since a flatter band nearby can outweigh that state.", "The rest of the states lies in shells that aren't named, such as most elements' outer s, or in no orbital, as between the atoms. Most metals' empty p shells aren't projected on, so their neighbours' counts and shares take in part of that weight.", "The d shells of Ac and Pu are wide enough to take in part of the neighbours' states, so their weight in the filled states can be too high.", "The f shell of Ac is empty in the free atom, so its count is mixed in from other states, and its weight in the filled states depends much on the projection.", "These states are calculated without spin–orbit coupling, which would split Te 5p.", "The remaining notes are on the crystal's structure and ground state.", "A partly filled 5f shell has several states in r²SCAN, and a calculation can end in one that is up to 0.1 eV per atom above the lowest, with another gap and another ranking of the magnetic orders.", "r²SCAN+rVV10 can choose the wrong magnetic order, or give one to a crystal that really has none."], "caution": "The crystal's structure or ground state is in some doubt; see the notes after the results.", "values": {"filled_shells": {"Ac 6d": {"electrons_per_atom": 1.9, "centre_eV": null, "lower_mark_eV": null, "upper_mark_eV": -1.3}, "Ac 5f": {"electrons_per_atom": 0.4, "centre_eV": -2.55, "lower_mark_eV": -10.0, "upper_mark_eV": -0.8}, "Pu 6d": {"electrons_per_atom": 2.1, "centre_eV": null, "lower_mark_eV": null, "upper_mark_eV": -1.4}, "Pu 5f": {"electrons_per_atom": 5.3, "centre_eV": -0.89, "lower_mark_eV": -1.8, "upper_mark_eV": -0.4}, "Te 5s": {"electrons_per_atom": 1.7, "centre_eV": -10.29, "lower_mark_eV": -10.6, "upper_mark_eV": -9.7}, "Te 5p": {"electrons_per_atom": 4.7, "centre_eV": -1.9, "lower_mark_eV": -3.0, "upper_mark_eV": -1.0}}, "shares_within_0.3_eV_of_the_valence_band_top_percent": {"Pu 5f": 50, "Te 5p": 44, "Ac 5f": 2, "Ac 6d": 2, "Pu 6d": 1, "the rest": 2}, "shares_within_0.3_eV_of_the_conduction_band_bottom_percent": {"Pu 5f": 90, "Te 5p": 6, "Ac 6d": 2, "Pu 6d": 1, "the rest": 1}, "shares_of_the_highest_filled_state_percent": {"Te 5p": 67, "Pu 5f": 28, "Ac 5f": 4, "the rest": 1}, "shares_of_the_lowest_empty_state_percent": {"Pu 5f": 99}, "other_spins_edge_below_the_valence_band_top_eV": 0.59, "other_spins_edge_above_the_conduction_band_bottom_eV": 1.05, "top_and_bottom_have_opposite_spins": false}, "structure": {"cell": {"a": 7.871, "b": 4.656, "c": 8.005, "beta": 110.04}, "sites": [["Na", "1a", 0, 0, 0], ["Na", "1f", 0, 0.5, 0.5], ["Ac", "1e", 0.5, 0.5, 0], ["Pu", "1g", 0.5, 0, 0.5], ["Te", "2m", 0.2497, 0, 0.7377], ["Te", "2n", 0.2582, 0.5, 0.2649]], "relaxed_in": "r²SCAN+rVV10", "starting_structure": "a calculated one from the Alexandria database"}, "ground_state": {"method": "r²SCAN+rVV10", "program": "our DFT code", "energy_above_hull_meV_per_atom": 8, "magnetic_order": "ferromagnetic", "kind_of_order_is_decided_in_this_method": false}, "notes_on_the_results": {"notes": ["Part of Ac 6d lies far down, among the s bands, which pull its lower mark down to −10.3 eV, and can pull its centre too, which comes out at −3.04 eV, so neither is given as a value.", "Part of Pu 6d lies far down, among the s bands, which pull its lower mark down to −10.3 eV, and can pull its centre too, which comes out at −3.41 eV, so neither is given as a value.", "The remaining notes are on the crystal's structure and ground state.", "The ground state's moments on plutonium are the spins alone, without the orbital moments that spin–orbit coupling brings. The real moments on plutonium, and their order, may be quite different, or they may vanish.", "The magnetic order is undecided, since the lowest states are too close to rank with confidence.", "The gap depends on the order: in r²SCAN+rVV10 and on the same k-points, another state, with opposed spins and no net moment, has a gap that is 0.37 eV wider.", "In r²SCAN+rVV10, a gap as narrow as this crystal's is often half the real one, or less."]}, "run_times": {"this_property": ["Our DFT code, r²SCAN+rVV10 single point with density of states (8 atoms, 112 k-points, 768-point k-mesh for the density of states, spin-polarised): 2.1 min on 16 vCPUs (Intel Xeon)."]}}